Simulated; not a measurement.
{"formula": "CdGaPS", "space_group": "R3m", "property": "phonon spectrum", "method": {"name": "harmonic phonons by finite displacements in r²SCAN", "program": "The DFT code for the forces and phonopy 4.13 for the interpolation, with our own scripts for the force constants and sums", "known_error": "In our tests of r²SCAN on insulators without moments, the highest optical frequency at Γ, without any longitudinal shift, was typically 1.3% from the measured one (91 crystals) and the entropy at 298 K 1.2% (62), with nine in ten within about 6 and 4%, but one soft polar mode was 30% too low."}, "notes": ["The force constants are from frozen waves at 8 distinct wavevectors, on a superlattice that is at least 15 Å across.", "The LO–TO splitting is from Born charges and ε∞ found by perturbation theory with r²SCAN.", "The optical frequencies at Γ are without the shift of the longitudinal modes.", "The sums over the modes are given whether or not the crystal survives to each temperature, and leave out anharmonicity and thermal expansion.", "An instability between the calculated wavevectors could be missed, as could a weak one to a uniform strain.", "The Debye temperature is that of a Debye spectrum with the same mean frequency, and can lie far from the usual one, which rests on the sound waves.", "The dispersion's lines are in the reciprocal axes of the conventional cell, and run from Γ up to the wave that doubles the primitive cell. A point with * is interpolated, which is least sure for the lowest branches, and can make a real mode imaginary. At ζ = 0 the longitudinal modes have their shift for that direction.", "Wavevectors q are in the reciprocal axes of the conventional cell.", "The remaining notes are on the crystal's structure and ground state.", "The gap in r²SCAN is typically 20 to 30% too narrow, by our tests."], "structure": {"cell": {"a": 3.949, "c": 19.997}, "sites": [["Cd", "3a", 0, 0, 0], ["Ga", "3a", 0, 0, 0.4949], ["P", "3a", 0, 0, 0.1261], ["S", "3a", 0, 0, 0.6112]], "relaxed_in": "r²SCAN", "starting_structure": "a calculated one, made by putting other elements into a structure from the Materials Project or the Crystallography Open Database and relaxing it with the learned potential PET-OMat"}, "values": {"has_imaginary_modes": false, "highest_frequency_cm-1": 371, "optical_frequencies_at_gamma_cm-1": [59, 59, 182, 241, 241, 308, 340, 340, 342], "highest_longitudinal_frequency_at_gamma_cm-1": 371, "frequencies_at_zone_boundary_cm-1": {"q = (0, 0, 3/2)": [42, 42, 55, 55, 120, 142, 242, 242, 339, 340, 340, 366], "q = (0, 1/2, 1)": [46, 60, 75, 95, 171, 221, 262, 297, 313, 325, 335, 346], "q = (1/2, 0, 1/2)": [53, 85, 99, 102, 155, 202, 263, 296, 317, 332, 334, 353]}, "dispersion_cm-1": {"(ζ, 0, 0)": {"ζ = 0": [0, 0, 0, 59, 59, 182, 241, 259, 308, 340, 342, 371], "ζ = 3/8*": [50, 73, 92, 96, 157, 196, 260, 290, 315, 330, 334, 357], "ζ = 3/4": [51, 60, 88, 95, 140, 163, 253, 278, 318, 335, 335, 366], "ζ = 9/8*": [36, 52, 68, 82, 101, 159, 245, 256, 330, 338, 339, 365], "ζ = 3/2": [46, 60, 75, 95, 171, 221, 262, 297, 313, 325, 335, 346]}, "(ζ, ζ, 0)": {"ζ = 0": [0, 0, 0, 59, 59, 182, 241, 259, 308, 340, 342, 371], "ζ = 1/6*": [46, 68, 84, 106, 140, 178, 259, 280, 311, 332, 336, 363], "ζ = 1/4": [59, 78, 93, 127, 157, 189, 275, 286, 314, 323, 331, 364], "ζ = 1/3*": [67, 76, 88, 132, 163, 196, 285, 288, 314, 318, 325, 368], "ζ = 1/2": [46, 60, 75, 95, 171, 221, 262, 297, 313, 325, 335, 346]}, "(0, 0, ζ)": {"ζ = 0": [0, 0, 0, 59, 59, 185, 241, 241, 338, 340, 340, 367], "ζ = 3/8*": [12, 12, 36, 59, 59, 181, 241, 241, 339, 340, 340, 367], "ζ = 3/4*": [25, 25, 59, 59, 70, 171, 242, 242, 339, 339, 339, 367], "ζ = 9/8*": [36, 36, 57, 57, 101, 156, 242, 242, 339, 339, 339, 367], "ζ = 3/2": [42, 42, 55, 55, 120, 142, 242, 242, 339, 340, 340, 366]}}, "density_of_states": {"bin_width_cm-1": 20, "percent_of_modes": [0, 1, 8, 10, 10, 4, 3, 4, 5, 4, 2, 0, 4, 7, 6, 8, 17, 3, 6]}, "mean_frequency_cm-1": 210, "mean_frequency_by_element_cm-1": {"Cd": 103, "Ga": 172, "P": 300, "S": 266}, "debye_temperature_of_the_mean_frequency_K": 403, "widest_gap_cm-1": 20, "branch_groups": [{"branches": 6, "range_cm-1": [0, 221], "kinetic_energy_percent": {"Cd": 45, "Ga": 40}}, {"branches": 2, "range_cm-1": [241, 297], "kinetic_energy_percent": {"S": 81, "Cd": 10}}, {"branches": 4, "range_cm-1": [307, 371], "kinetic_energy_percent": {"P": 60, "S": 25, "Ga": 13}}], "zero_point_energy_meV_per_atom": 39.1, "vibrational_free_energy_meV_per_atom": {"50 K": 38, "100 K": 35, "200 K": 17, "298 K": -10, "600 K": -135, "1000 K": -359}, "vibrational_entropy_J_per_K_mol_atoms": {"50 K": 4.0, "100 K": 10.7, "200 K": 22.3, "298 K": 30.8, "600 K": 47.3, "1000 K": 59.8}, "isochoric_heat_capacity_J_per_K_mol_atoms": {"50 K": 6.7, "100 K": 13.0, "200 K": 20.1, "298 K": 22.5, "600 K": 24.3, "1000 K": 24.7}, "isochoric_specific_heat_at_298_K_J_per_g_K": 0.367, "mean_on_site_force_constant_N_per_m": {"Cd": 104, "Ga": 154, "P": 178, "S": 144}, "rms_displacement_along_one_axis_at_298_K_Å": {"Cd": 0.118, "Ga": 0.092, "P": 0.088, "S": 0.103}, "rms_displacement_along_one_axis_at_0_K_Å": {"Cd": 0.045, "Ga": 0.043, "P": 0.048, "S": 0.051}, "rms_displacement_by_axis_at_298_K_Å": {"Cd": {"c": 0.105, "perpendicular to c": 0.124}, "Ga": {"c": 0.094, "perpendicular to c": 0.091}, "P": {"c": 0.092, "perpendicular to c": 0.086}, "S": {"c": 0.089, "perpendicular to c": 0.109}}}, "ground_state": {"method": "r²SCAN", "program": "dft", "energy_above_hull_meV_per_atom": 39, "magnetic_order": "none"}, "notes_on_the_results": {"notes": ["The zone's boundary is listed only where a wave doubles the cell. The softest mode there has 73% of its kinetic energy on Cd and 15% on S, and moves the atoms mostly perpendicular to c. Cd moves furthest."]}, "run_times": {"this_property": ["r²SCAN single point, 29 runs: from 9 s (4 atoms, 256 k-points) to 25 s (8 atoms, 128 k-points) on 4 vCPUs (AMD EPYC), summing to 8.9 min.", "r²SCAN single point, 29 runs (16 atoms, 64 k-points): 11 to 18 s each on 16 vCPUs (AMD EPYC), summing to 7.0 min.", "r²SCAN DFPT permittivity and Born charges with their ground state (4 atoms, 196 k-points, 784-point k-mesh for the density and further k-points of its own for the field's response): 74 s on 4 vCPUs (AMD EPYC).", "phonopy, phonon spectrum and thermal properties from given force constants (4 atoms): 2 s on 4 vCPUs (AMD EPYC).", "phonopy, phonon density of states from given force constants (4 atoms): 2 s on 4 vCPUs (AMD EPYC).", "phonopy, phonon dispersion from given force constants (4 atoms): 2 s on 4 vCPUs (AMD EPYC).", "Together these used 2.6 vCPU-hours."]}}